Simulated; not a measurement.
{"formula": "Hf2Pd3Hg", "space_group": "P4mm", "property": "plasma frequency and Fermi velocity", "method": {"name": "r²SCAN", "program": "The DFT code and BoltzTraP2 26.3.1", "known_error": "In our tests on 28 metals, its plasma frequencies missed the measured ones by 13% in the median and were mostly too high, most of all in the magnets Fe and FeSn, at 1.7 and 2.6 times the measured."}, "notes": ["BoltzTraP2 interpolated the bands from 192 irreducible k-points. The sums over the Fermi surface are at 300 K, without spin–orbit coupling. The plasma frequency is Drude's, unscreened. All electrons are taken to have one mean free path λ, which isn't calculated. Correlations that make electrons heavier are left out."], "structure": {"cell": {"a": 3.475, "c": 8.768}, "sites": [["Hf", "1a", 0, 0, 0], ["Hf", "1b", 0.5, 0.5, 0.4686], ["Pd", "1a", 0, 0, 0.3169], ["Pd", "1a", 0, 0, 0.6399], ["Pd", "1b", 0.5, 0.5, 0.1408], ["Hg", "1b", 0.5, 0.5, 0.808]], "relaxed_in": "r²SCAN", "starting_structure": "a calculated one from the Open Quantum Materials Database"}, "values": {"plasma_frequency_eV": 3.59, "rms_fermi_velocity_1e5_m_per_s": 4.88, "resistivity_times_mean_free_path_1e-16_ohm_m2": 19.3, "lowest_plasma_frequency_eV": 2.71, "highest_plasma_frequency_eV": 3.95, "resistivity_times_mean_free_path_along_best_axis_1e-16_ohm_m2": 16.1, "resistivity_times_mean_free_path_along_worst_axis_1e-16_ohm_m2": 32.7}, "ground_state": {"method": "r²SCAN", "program": "dft", "energy_above_hull_meV_per_atom": 0, "magnetic_order": "none"}, "notes_on_the_results": {"notes": ["The plasma frequency is 3.95 eV in the ab plane and 2.71 along c, with a root mean square of 3.59. On their own k-mesh, these sums have 0.37 states per eV and atom at the Fermi level.", "The resistivity times λ is 16.1 × 10⁻¹⁶ Ω m² in the ab plane and 32.7 along c, with a harmonic mean of 19.3."]}, "run_times": {"this_property": ["r²SCAN single point with band energies, 3 runs (6 atoms, 384 k-points): from 21 s (bands at 84 k-points) to 52 s (bands at 320 k-points) on 4 vCPUs, summing to 2.1 min.", "BoltzTraP2, band interpolation and Boltzmann transport, 2 runs (6 atoms, 2 bands): 4 s (84 irreducible k-points) and 4 s (192 irreducible k-points) on 4 vCPUs (Intel Xeon).", "Together these used 8.8 vCPU-minutes."]}}